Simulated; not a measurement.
{"material": "amorphous SiO₂/largely crystalline HfO₂ with an oxide layer of 75% Mg and 25% W", "family": "dipole layers between amorphous silica and largely crystalline hafnia", "design": {"dopant": "Mg", "codopant": "W", "share": 25}, "added_cations_1e14_per_cm2": {"Mg": 5.44, "W": 1.81}, "method": "Learned potentials made this structure. NEP89 quenched the two films, and PET-MAD relaxed them, and then, with every mass set to 25 u, melted the middle of the stack at 5000 K, held it at 3200 K for 4.5 ps, cooled it to 1400 K in 9 ps and then to 100 K, and relaxed it. r²SCAN at 500 eV (PAW, Γ point, dipole correction) then relaxed it for up to 12 steps, towards 0.12 eV/Å. Atoms tagged 0 stayed where the potentials put them, and those tagged 2 moved as one body. The undoped stacks' and crystalline oxides' values were calculated beforehand in the DFT code, with the same PAW files. A threshold shift is the vacuum step of a blank, which is the same stack with a layer of HfO₂, less this stack's.", "check_against_measurements": "This method missed its check: for six elements, differences between mean shifts were 0.32 V off, where 0.25 was allowed and predicting no change gives 0.44. That supports a large change's direction, and not its size. The other quantities are unchecked. No measured shift was compared for W.", "limits": "There is no silicon channel, gate metal or fixed charge, and the layer was put at the interface by hand. The potentials have no explicit long-range electrostatics. PET-MAD's energies favour large dipoles more than r²SCAN's do, so it probably exaggerates differences between layers. The slab's free faces can set its gap. The melt's height is fixed by an assumed volume for each oxide, which the added thickness mostly repeats.", "note": "This is one small glass. Its step scatters from glass to glass by 0.6 to 1.2 V, depending on the layer, so only the mean of many is a prediction. A state's shares are as the DFT code divides it among the atoms, and another division would give other shares.", "zero_of_the_shifts": "The blank only adds HfO₂ to HfO₂, which should shift nothing, yet its vacuum step lies 0.26 ± 0.05 V from that of the stack with no layer, for an unknown cause. So the zero of these shifts is unsure by about that much, and those from the blank were mostly more negative than the measured ones. This layer's mean shift is negative from the blank and positive from the stack with no layer, so the calculation doesn't show which way it moves a threshold.", "threshold_shift_of_all_cells_V": {"mean": -0.252, "standard_error": 0.067, "cells": 127, "mean_from_the_stack_with_no_layer": 0.016}, "r2SCAN": {"vacuum_step_hafnia_less_silica_eV": -1.726, "slab_gap_eV": 3.31, "highest_filled_state_shares": {"O": 0.95, "Si": 0.04, "Hf": 0.0, "Mg": 0.02, "W": 0.0}, "lowest_empty_state_shares": {"O": 0.38, "Si": 0.0, "Hf": 0.05, "Mg": 0.02, "W": 0.56}, "threshold_shift_V": 0.624, "largest_force_left_eV_per_angstrom": 0.107, "dopants": {"Mg": {"effective_coordination_number": 4.01, "oxygen_bond_angstrom": 2.005, "share_of_its_oxygens_on_Si": 0.39, "share_of_its_oxygens_on_Hf": 0.5}, "W": {"effective_coordination_number": 4.39, "oxygen_bond_angstrom": 1.837, "share_of_its_oxygens_on_Si": 0.0, "share_of_its_oxygens_on_Hf": 0.78}}, "Si_O_Si_bridges": 44, "oxygens_on_one_Si": 8, "O_O_bonds": 0}, "structure_from_the_learned_potentials": {"cell_angstrom": [10.5, 10.5, 29.0], "elements": "O Si O Si O O Si Si O Si O Si O O O O Si O O O O Si Si O O O Si O O O O O Si O O O O Si O O O O Si O O Si Si Si O O O Si O O Si O O O O O O Si Si O O O O O Si Si Si Si O O O O O Hf O Hf O Hf O O O O Hf O O O Hf O O O Hf Hf O O O O O Hf O O O Hf O O O O O Hf Hf Hf Hf Hf Hf O O Hf O O O O Hf Hf O Hf O O Hf O Hf O O O O Hf Hf Hf O O O O Mg Mg O O Mg W W O Mg O O O O Mg Mg O O O O O", "tags": "11000111100000111010100001100110101010001001010000001100100111111111110012121112111122121221121111122122122212211212212221221212222211112212121111111111111111111111", "positions_angstrom": [[10.382, 0.017, 12.509], [5.282, 1.818, 13.398], [5.775, 4.204, 5.691], [0.482, 7.724, 6.334], [7.397, 4.171, 7.7], [2.479, 3.573, 10.059], [5.513, 10.197, 11.238], [2.447, 0.962, 14.614], [4.727, 5.916, 13.273], [7.151, 4.893, 6.254], [1.87, 5.605, 8.569], [2.647, 4.184, 8.58], [4.549, 8.046, 6.592], [10.038, 4.964, 7.565], [7.113, 2.46, 9.8], [6.255, 6.824, 11.192], [5.079, 6.477, 10.104], [0.224, 9.252, 5.79], [8.118, 7.714, 9.836], [6.677, 8.81, 7.705], [5.459, 1.184, 11.934], [1.114, 0.074, 6.242], [10.056, 5.0, 5.934], [2.691, 8.866, 8.495], [0.391, 0.531, 7.61], [0.516, 4.107, 11.942], [1.918, 3.297, 11.532], [0.072, 7.45, 7.909], [1.223, 1.496, 5.461], [10.461, 6.031, 10.145], [8.606, 5.659, 11.721], [8.544, 4.627, 5.43], [3.152, 8.983, 10.034], [0.797, 4.043, 5.454], [1.884, 9.482, 10.95], [3.434, 2.932, 5.745], [6.802, 9.973, 10.196], [5.918, 7.465, 7.223], [4.088, 4.281, 7.844], [10.306, 6.548, 5.452], [3.843, 7.514, 10.353], [8.363, 1.619, 7.795], [0.286, 5.98, 8.59], [9.302, 3.724, 10.04], [2.669, 10.062, 6.295], [7.873, 7.076, 11.307], [9.507, 0.617, 8.418], [7.537, 9.067, 9.05], [5.611, 6.534, 8.515], [2.092, 7.518, 6.282], [8.942, 9.605, 8.522], [4.738, 3.371, 6.648], [8.532, 2.306, 12.135], [9.582, 1.181, 9.941], [7.131, 2.637, 8.185], [1.788, 3.089, 7.707], [7.989, 7.996, 12.616], [5.706, 2.26, 7.418], [6.842, 6.506, 6.286], [6.378, 8.108, 18.812], [5.399, 9.198, 12.439], [8.581, 2.34, 10.56], [4.502, 4.632, 12.349], [4.681, 5.009, 10.741], [3.075, 3.872, 12.508], [2.449, 0.209, 16.038], [9.056, 0.425, 19.872], [4.262, 10.136, 10.189], [1.427, 0.087, 12.07], [9.835, 4.843, 11.039], [1.808, 2.898, 6.07], [3.081, 8.616, 6.93], [0.481, 9.594, 17.921], [2.051, 9.035, 23.566], [1.193, 2.025, 14.606], [5.551, 9.033, 23.562], [2.003, 5.304, 20.018], [0.392, 4.88, 18.875], [4.815, 6.515, 17.425], [3.802, 2.636, 23.128], [10.379, 4.804, 16.737], [0.532, 8.318, 19.611], [3.905, 1.65, 14.217], [9.758, 1.434, 17.205], [3.804, 4.105, 21.737], [7.303, 4.104, 21.746], [5.938, 4.293, 17.784], [2.06, 6.592, 23.511], [7.508, 5.634, 17.801], [0.301, 4.108, 21.75], [7.301, 2.631, 23.133], [5.546, 3.484, 13.064], [5.416, 0.293, 19.939], [9.051, 6.591, 23.518], [4.246, 2.152, 19.594], [0.226, 1.051, 19.009], [4.717, 9.349, 17.165], [7.95, 5.46, 14.728], [3.233, 1.137, 18.377], [2.055, 3.784, 23.558], [7.305, 1.379, 21.547], [3.67, 6.155, 19.246], [3.81, 6.633, 21.552], [0.294, 1.382, 21.552], [0.178, 6.897, 18.168], [5.554, 5.222, 22.034], [0.299, 9.354, 21.753], [7.304, 6.632, 21.556], [9.069, 8.144, 19.813], [3.8, 9.353, 21.746], [9.049, 3.783, 23.566], [8.1, 1.19, 15.984], [2.716, 9.776, 17.777], [3.803, 7.884, 23.139], [8.799, 6.134, 16.292], [0.301, 7.887, 23.146], [9.051, 5.224, 22.042], [7.227, 0.187, 17.478], [5.552, 1.34, 23.498], [7.301, 7.884, 23.142], [3.8, 1.378, 21.547], [0.728, 2.938, 18.876], [7.303, 9.351, 21.748], [5.553, 6.589, 23.512], [7.025, 3.718, 14.757], [0.3, 2.636, 23.136], [2.677, 7.958, 19.095], [5.552, 10.467, 22.029], [0.303, 6.634, 21.561], [9.049, 9.035, 23.57], [2.05, 10.471, 22.035], [5.549, 3.781, 23.559], [7.671, 6.76, 19.56], [6.201, 2.622, 19.059], [6.519, 1.625, 14.454], [9.154, 5.256, 19.893], [2.05, 1.344, 23.503], [9.05, 10.471, 22.036], [7.152, 0.878, 19.29], [2.054, 5.224, 22.036], [8.972, 2.731, 14.835], [9.047, 1.34, 23.509], [1.652, 10.255, 19.871], [7.243, 3.073, 16.687], [9.02, 9.439, 13.275], [0.088, 2.89, 16.041], [2.357, 8.054, 16.472], [5.628, 7.562, 15.233], [9.596, 9.083, 16.539], [5.885, 8.026, 17.019], [1.447, 6.569, 16.34], [10.317, 7.36, 15.638], [4.32, 5.943, 15.199], [8.921, 10.154, 15.049], [1.618, 1.708, 11.693], [4.09, 3.97, 18.675], [2.309, 10.355, 13.409], [10.049, 1.948, 13.287], [5.898, 7.584, 13.217], [7.831, 7.981, 16.641], [5.676, 5.615, 19.829], [5.413, 4.449, 15.821], [2.286, 5.813, 14.99], [2.261, 5.55, 17.643]]}, "structure_after_r2SCAN": {"cell_angstrom": [10.5, 10.5, 29.0], "elements": "O Si O Si O O Si Si O Si O Si O O O O Si O O O O Si Si O O O Si O O O O O Si O O O O Si O O O O Si O O Si Si Si O O O Si O O Si O O O O O O Si Si O O O O O Si Si Si Si O O O O O Hf O Hf O Hf O O O O Hf O O O Hf O O O Hf Hf O O O O O Hf O O O Hf O O O O O Hf Hf Hf Hf Hf Hf O O Hf O O O O Hf Hf O Hf O O Hf O Hf O O O O Hf Hf Hf O O O O Mg Mg O O Mg W W O Mg O O O O Mg Mg O O O O O", "tags": "11000111100000111010100001100110101010001001010000001100100111111111110012121112111122121221121111122122122212211212212221221212222211112212121111111111111111111111", "positions_angstrom": [[10.424, 0.061, 12.42], [5.315, 1.871, 13.298], [5.775, 4.204, 5.691], [0.482, 7.724, 6.334], [7.397, 4.171, 7.7], [2.492, 3.584, 10.054], [5.53, 10.241, 11.188], [2.498, 1.035, 14.532], [4.775, 5.965, 13.203], [7.151, 4.893, 6.254], [1.87, 5.605, 8.569], [2.647, 4.184, 8.58], [4.549, 8.046, 6.592], [10.038, 4.964, 7.565], [7.113, 2.474, 9.796], [6.267, 6.833, 11.157], [5.079, 6.482, 10.084], [0.224, 9.252, 5.79], [8.118, 7.688, 9.781], [6.677, 8.81, 7.705], [5.442, 1.244, 11.828], [1.114, 0.074, 6.242], [10.056, 5.0, 5.934], [2.691, 8.866, 8.495], [0.391, 0.531, 7.61], [0.511, 4.085, 11.931], [1.942, 3.32, 11.527], [0.072, 7.45, 7.909], [1.223, 1.496, 5.461], [10.468, 6.026, 10.15], [8.58, 5.616, 11.672], [8.544, 4.627, 5.43], [3.182, 8.987, 10.016], [0.797, 4.043, 5.454], [1.932, 9.489, 10.938], [3.434, 2.932, 5.745], [6.841, 9.994, 10.19], [5.918, 7.465, 7.223], [4.088, 4.281, 7.844], [10.306, 6.548, 5.452], [3.86, 7.526, 10.358], [8.363, 1.619, 7.795], [0.286, 5.98, 8.59], [9.328, 3.709, 10.005], [2.669, 10.062, 6.295], [7.889, 7.048, 11.248], [9.507, 0.617, 8.418], [7.537, 9.067, 9.05], [5.611, 6.534, 8.515], [2.092, 7.518, 6.282], [8.942, 9.605, 8.522], [4.738, 3.371, 6.648], [8.526, 2.322, 12.115], [9.577, 1.177, 9.941], [7.131, 2.637, 8.185], [1.788, 3.089, 7.707], [8.026, 7.992, 12.535], [5.706, 2.26, 7.418], [6.842, 6.506, 6.286], [6.476, 8.151, 18.679], [5.45, 9.269, 12.41], [8.582, 2.344, 10.538], [4.512, 4.673, 12.308], [4.68, 5.016, 10.698], [3.079, 3.933, 12.5], [2.503, 0.323, 15.968], [9.228, 0.491, 19.68], [4.303, 10.134, 10.122], [1.473, 0.112, 12.028], [9.839, 4.824, 11.018], [1.808, 2.898, 6.07], [3.081, 8.616, 6.93], [0.624, 9.653, 17.742], [2.239, 9.105, 23.353], [1.25, 2.09, 14.498], [5.739, 9.103, 23.349], [2.18, 5.334, 19.808], [0.57, 4.949, 18.647], [4.978, 6.609, 17.242], [3.99, 2.706, 22.915], [10.49, 4.898, 16.533], [0.69, 8.379, 19.415], [3.949, 1.718, 14.133], [9.796, 1.407, 17.033], [3.992, 4.175, 21.524], [7.491, 4.174, 21.533], [6.11, 4.364, 17.59], [2.248, 6.662, 23.298], [7.693, 5.684, 17.604], [0.488, 4.178, 21.537], [7.488, 2.701, 22.92], [5.581, 3.527, 12.957], [5.61, 0.37, 19.746], [9.238, 6.661, 23.305], [4.442, 2.255, 19.409], [0.368, 1.094, 18.766], [4.854, 9.456, 17.001], [8.072, 5.508, 14.545], [3.436, 1.216, 18.23], [2.242, 3.854, 23.345], [7.493, 1.449, 21.334], [3.842, 6.215, 19.039], [3.997, 6.703, 21.339], [0.481, 1.452, 21.339], [0.346, 6.967, 17.972], [5.742, 5.292, 21.821], [0.486, 9.424, 21.54], [7.492, 6.702, 21.343], [9.225, 8.212, 19.621], [3.988, 9.423, 21.533], [9.237, 3.853, 23.353], [8.132, 1.218, 15.799], [2.897, 9.85, 17.647], [3.99, 7.954, 22.926], [8.94, 6.215, 16.075], [0.489, 7.957, 22.933], [9.239, 5.294, 21.829], [7.29, 0.189, 17.294], [5.74, 1.41, 23.285], [7.489, 7.954, 22.929], [3.988, 1.448, 21.334], [0.829, 2.998, 18.499], [7.491, 9.421, 21.535], [5.74, 6.659, 23.299], [7.144, 3.769, 14.567], [0.487, 2.706, 22.923], [2.821, 8.007, 18.922], [5.74, 10.537, 21.816], [0.491, 6.704, 21.348], [9.237, 9.105, 23.357], [2.237, 10.541, 21.822], [5.736, 3.851, 23.346], [7.845, 6.823, 19.347], [6.387, 2.699, 18.865], [6.572, 1.66, 14.318], [9.34, 5.321, 19.69], [2.237, 1.414, 23.29], [9.237, 10.541, 21.823], [7.327, 0.951, 19.081], [2.242, 5.294, 21.823], [9.06, 2.778, 14.717], [9.235, 1.41, 23.296], [1.827, 10.328, 19.661], [7.339, 3.105, 16.505], [9.017, 9.501, 13.09], [0.158, 2.936, 15.954], [2.535, 8.151, 16.278], [5.779, 7.66, 15.107], [9.743, 9.19, 16.343], [6.051, 8.153, 16.872], [1.588, 6.686, 16.148], [10.456, 7.463, 15.453], [4.446, 6.047, 15.135], [8.947, 10.197, 14.859], [1.683, 1.727, 11.657], [4.257, 4.053, 18.463], [2.341, 10.387, 13.374], [10.114, 1.987, 13.196], [5.95, 7.625, 13.118], [7.997, 8.052, 16.53], [5.855, 5.659, 19.634], [5.565, 4.537, 15.645], [2.396, 5.913, 14.796], [2.408, 5.632, 17.431]]}, "run_times": ["melt and quench of 2 cells with the learned potential PET-MAD, 64 runs (164 atoms): 1,999 to 5,488 s each on 4 vCPUs (AMD EPYC, Intel Xeon).", "r²SCAN relaxation, 128 runs (164 atoms): 104 to 896 s each on 16 vCPUs (AMD EPYC, Intel Xeon).", "HSE06 single point, 4 runs (164 atoms): 408 to 715 s each on 16 vCPUs (AMD EPYC, Intel Xeon)."]}